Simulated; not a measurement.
{"formula": "Mg2CdCl6", "space_group": "C2/m", "property": "one free layer's structure and bands, and the energy to peel it off the crystal", "method": {"name": "r²SCAN+rVV10, with HSE06 for the gap that is marked so", "program": "dft", "known_error": "In our tests its exfoliation energies lay within the wide scatter of measurements for three crystals and 35% under the one measurement for a fourth, the gaps of 11 monolayers were on average a fifth narrower than tunnelling spectra give on a substrate (which itself narrows them), and the ionisation energies of three dichalcogenides were within 0.15 eV of the usual values on a substrate, so that with the narrow gaps their affinities came out 0.4 to 0.6 eV too large, while wide-gap BN's ionisation energy was 1.5 eV too small. Those tests were all without HSE06."}, "notes": ["Here k is in the reciprocal vectors of the layer's cell.", "The layer's values leave out spin–orbit coupling.", "The shortest contact between the crystal's layers is Cl–Cl.", "The layer was relaxed with about 14 Å of vacuum between its images, keeping its symmetry, and wasn't tested for distortions or unstable vibrations. Its cell is converged to about 0.3% by its stress, with any steps made between relaxations in fixed cells.", "The space group and the ground state are the bulk crystal's, as are the sizes of the errors in the later notes, though their warnings about the method hold for the layer too.", "The remaining notes are on the crystal's structure and ground state.", "The gap of a halide in r²SCAN+rVV10 is typically 25 to 35% too narrow, by our tests."], "caution": "Some of these results are doubtful; see the notes after them.", "structure": {"free_layer": {"layer_group_in_its_standard_setting": "c2/m11", "cell": {"a": 3.687, "b": 9.807, "gamma": 100.83}, "columns": ["element", "x", "y", "height_Å"], "atoms": [["Mg", 0.3315, 0.6629, -0.01], ["Mg", 0.6685, 0.3371, 0.01], ["Cd", 0.0, 0.0, 0.0], ["Cl", 0.5615, 0.1231, -1.43], ["Cl", 0.8838, 0.7676, -1.399], ["Cl", 0.2222, 0.4445, -1.354], ["Cl", 0.7778, 0.5555, 1.354], ["Cl", 0.1162, 0.2324, 1.399], ["Cl", 0.4385, 0.8769, 1.43]], "relaxed_in": "r²SCAN+rVV10"}, "bulk_crystal": {"cell": {"a": 15.804, "b": 3.687, "c": 7.27, "beta": 101.3}, "sites": [["Mg", "4i", 0.3313, 0, 0.6635], ["Cd", "2a", 0, 0, 0], ["Cl", "4i", 0.1696, 0, 0.1015], ["Cl", "4i", 0.1704, 0, 0.573], ["Cl", "4i", 0.4933, 0, 0.7427]], "relaxed_in": "r²SCAN+rVV10", "starting_structure": "a calculated one from the Alexandria database"}}, "values": {"exfoliation_energy_meV_per_Å2": 11.4, "exfoliation_energy_meV_per_atom": 45, "layer_band_gap_eV": 5.23, "layer_gap_is_direct": null, "layer_least_direct_gap_eV": 5.27, "layer_least_direct_gap_at": "Γ", "layer_band_gap_hse06_eV": 5.99, "layer_ionisation_energy_eV": 8.3, "layer_electron_affinity_eV": 3.08, "layer_magnetic_order": "none", "layer_thickness_between_outermost_nuclei_Å": 2.86, "layer_strain_when_freed_percent": 0.0, "layer_spacing_in_the_crystal_Å": 5.85, "shortest_contact_between_layers_Å": 3.58}, "ground_state": {"method": "r²SCAN+rVV10", "program": "dft", "energy_above_hull_meV_per_atom": 7, "magnetic_order": "none"}, "notes_on_the_results": {"notes": ["The layer's gap comes out indirect, with its valence top at k = (0, 0.5) and its conduction bottom at Γ, but by under 0.1 eV, too little for the method to settle.", "In HSE06, by the DFT code, at the same positions and without spin–orbit coupling, the layer's gap is 5.99 eV, direct or nearly so. The crystal's gap in HSE06 is 5.64 eV."]}, "run_times": {"this_property": ["r²SCAN+rVV10 single point, 9 runs (9 atoms): from 10 s to 23 s (both of those: 90 k-points) on 4 vCPUs (Intel Xeon), summing to 2.6 min.", "r²SCAN+rVV10 relaxation in a fixed cell, 3 runs (9 atoms, 18 k-points, cell with vacuum, 4 steps): 8 to 11 s each on 16 vCPUs (Intel Xeon), summing to 27 s.", "r²SCAN+rVV10 single point with band energies (9 atoms, 18 k-points, bands at 35 k-points, cell with vacuum): 13 s on 16 vCPUs (Intel Xeon).", "r²SCAN+rVV10 single point with band energies (9 atoms, 18 k-points, bands at 18 k-points, cell with vacuum): 27 s on 4 vCPUs (Intel Xeon).", "HSE06 single point with band energies, 2 runs (9 atoms): 15 s (10 k-points, bands at 3 k-points, cell with vacuum) and 15 s (30 k-points, bands at 5 k-points) on 16 vCPUs (Intel Xeon).", "Together these used 31 vCPU-minutes."]}}